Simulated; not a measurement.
{"formula": "Cr3N", "space_group": "C222_1", "property": "orbital make-up of the electronic states", "method": {"name": "r²SCAN, with Löwdin's projections of the states", "program": "our DFT code", "known_error": "In our tests on 61 crystals, our DFT code and VASP agreed within 0.05 eV on a centre and 1 point on a share nine times in ten, but another choice of orbitals often changes a share by 10 to 60% of itself, and typically moves a centre by 0.1 eV, or by 0.3 for an early metal's d and 0.7 for a metal's p."}, "notes": ["Our DFT code projects the states on free atoms' orbitals, made orthogonal by Löwdin's method, and our own script averages over energy, so counts and shares are approximate.", "A shell's centre is the mean energy of the middle 80% of its filled states, over all its element's atoms, and its marks are the means around their 10% and 90% points. Its count includes its share of the bonds, so a formally empty shell has one too.", "What a shell has below the lowest energy that is counted, as in the 2s bands of N, O and F, is left out, so its count can be short.", "Energies are from the Fermi level, and states are counted down to −12 eV. A shell may have gaps between its marks, so its centre is a mean and needn't be a level. Weight in a distant band can pull a mark far out, and the centre too.", "Densities of states are of both spins, and are converged to about 5%, except beside narrow peaks and in dips. Those at the Fermi level are averaged over about 0.1 eV, so beside a steep edge they take in its tail.", "The rest of the states lies in shells that aren't named, such as most elements' outer s, or in no orbital, as between the atoms. Most metals' empty p shells aren't projected on, so their neighbours' counts and shares take in part of that weight.", "The remaining notes are on the crystal's structure and ground state.", "r²SCAN can give a metal moments that are too large, or that the real one lacks, and can choose the wrong order.", "r²SCAN puts the magnetic metals Cr, Fe and Co too low in energy beside many of their compounds, so this crystal's energy above the hull may be too high."], "values": {"filled_shells": {"Cr 3d": {"electrons_per_atom": 4.9, "centre_eV": -2.23, "lower_mark_eV": -5.3, "upper_mark_eV": -0.7}, "N 2p": {"electrons_per_atom": 4.2, "centre_eV": -6.2, "lower_mark_eV": -7.3, "upper_mark_eV": -3.1}}, "states_at_the_fermi_level_per_eV_per_atom": 0.41, "mean_states_per_eV_per_atom_in_ranges_from_the_fermi_level": {"−1.5 to 0 eV": 0.85, "−0.3 to 0 eV": 0.43, "0 to 0.3 eV": 0.43, "0 to 1.5 eV": 0.71}, "shares_at_the_fermi_level_percent": {"Cr 3d": 84, "N 2p": 3, "the rest": 14}, "states_at_the_fermi_level_per_eV_per_atom_of_its_element": {"Cr 3d": 0.45, "N 2p": 0.046}}, "structure": {"cell": {"a": 4.778, "b": 8.434, "c": 4.562}, "sites": [["Cr", "4a", 0.1896, 0, 0], ["Cr", "8c", 0.1814, 0.3314, 0.0192], ["N", "4b", 0, 0.1612, 0.25]], "relaxed_in": "r²SCAN", "starting_structure": "a calculated one, made by putting other elements into a structure from the Materials Project or the Crystallography Open Database and relaxing it with the learned potential PET-OMat"}, "ground_state": {"method": "r²SCAN", "program": "our DFT code", "energy_above_hull_meV_per_atom": 162, "magnetic_order": "antiferromagnetic"}, "notes_on_the_results": {"notes": ["Within 1.5 eV of the Fermi level the density of states, per eV and atom and averaged over about 0.1 eV, is highest (1.17) at −1.05 eV. Within 1.5 eV of the Fermi level it is lowest (0.37) at +0.30 eV.", "The remaining notes are on the crystal's structure and ground state.", "The crystal's relaxation began in space group P6_322 with 8 atoms in the primitive cell, and didn't keep that symmetry."]}, "run_times": {"this_property": ["Our DFT code, r²SCAN single point with density of states (16 atoms, 320 k-points, 1,680-point k-mesh for the density of states, spin-polarised): 92 s on 16 vCPUs (AMD EPYC)."]}}